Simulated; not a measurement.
{"formula": "Ca2InAlO5", "space_group": "Cmc2_1", "property": "spin–orbit splittings at the band edges", "method": {"name": "r²SCAN with spin–orbit coupling", "program": "dft", "known_error": "In our tests on 11 semiconductors with no atom heavier than tellurium, r²SCAN's split-off energies were typically 5% under the measured ones (in Carrier and Wei, arXiv:cond-mat/0403409), while its gaps are usually too narrow, and its spin splittings have had only one test against measurement (Sakano et al., arXiv:1205.3005)."}, "notes": ["The bands, and so the gap, were made self-consistent with spin–orbit coupling, with no atom moved.", "Coordinates of k are in the reciprocal axes of the conventional cell.", "The remaining notes are on the crystal's structure and ground state.", "The gap in r²SCAN is typically 20 to 30% too narrow, by our tests."], "structure": {"cell": {"a": 3.238, "b": 12.924, "c": 10.395}, "sites": [["Ca", "4a", 0, 0.094, 0], ["Ca", "4a", 0, 0.1472, 0.372], ["In", "4a", 0, 0.2156, 0.6545], ["Al", "4a", 0, 0.4749, 0.2334], ["O", "4a", 0, 0.0447, 0.6563], ["O", "4a", 0, 0.2748, 0.0123], ["O", "4a", 0, 0.3232, 0.2845], ["O", "4a", 0, 0.3802, 0.6815], ["O", "4a", 0, 0.49, 0.8981]], "relaxed_in": "r²SCAN", "starting_structure": "a calculated one from the Alexandria database"}, "values": {"r²SCAN_gap_without_the_coupling_eV": 3.74, "r²SCAN_gap_with_the_coupling_eV": 3.74, "valence_top_at": "near k = (0.36, 1, 0)", "conduction_bottom_at": "Γ", "valence_spin_splitting_meV": 2, "conduction_spin_splitting_meV": 0, "conduction_spin_splitting_coefficient_α_eV_Å": "under 0.05"}, "ground_state": {"method": "r²SCAN", "program": "dft", "energy_above_hull_meV_per_atom": 56, "magnetic_order": "none"}, "notes_on_the_results": {"notes": ["Without the coupling, neither edge is a threefold level that lies clear of the other bands, so no split-off energy is given.", "Spins at the valence edge: the band's two branches lie 1.6 meV apart. The edge is a valley away from the k-points at which time reversal makes them meet, so it has no linear coefficient.", "Spins at the conduction edge: the band's two branches lie within 1 meV of each other. Near Γ they have no splitting that is linear in k, or one with a coefficient under 0.05 eV Å. The fit gives about 0.006, which is too small to be resolved here."]}, "run_times": {"this_property": ["r²SCAN+SOC single point with band energies (18 atoms, 81 k-points, with a search for the band edges over many further k-points): 39 s on 16 vCPUs (AMD EPYC)."]}}